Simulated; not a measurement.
{"formula": "Y4Pd3Cu", "space_group": "Pmm2", "property": "phonon-limited electrical resistivity", "method": {"name": "Harmonic phonons and their coupling to the electrons by linear response in r²SCAN, without spin–orbit coupling, and then the Boltzmann equation, whose result our own script scales to the converged plasma energy", "program": "dft", "known_error": "In our tests it gave 0.35 to 1.6 times the measured resistivities of 37 compounds, and typically 0.85 times."}, "notes": ["The mesh of phonons stands for a supercell 12 Å wide. The electrons' smearing of 0.4 eV, with which the phonons were calculated, can hide a weak charge-density wave. For the sums over the Fermi surface, the phonons and their coupling were interpolated onto a much denser mesh.", "The resistivity that is given without an axis is the inverse of the conductivity's mean over directions, the mean free path is a mean too, and the plasma energy a root mean square.", "The mean free path isn't scaled to the converged plasma energy, and its convergence with the mesh for the Fermi surface wasn't checked. With an eighth of the points on the mesh for the Fermi surface, the resistivity comes out within 1%, and the wire's differs by under 1%. The full mesh's density of states is within 3% of the converged one. The phonons' own mesh wasn't refined. At q = (0, 0, 0.5), q = (0, 0.5, 0.5), q = (0.5, 0, 0.5) and q = (0.5, 0.5, 0.5) in the reciprocal axes of the cell that is given, where a distortion would double the primitive cell, the phonons are merely interpolated, so an instability there could be missed.", "In our tests on 20 superconductors, λ in r²SCAN was typically 1.5 times the value inferred from experiment."], "structure": {"cell": {"a": 3.746, "b": 4.522, "c": 10.474}, "sites": [["Y", "1a", 0, 0, 0], ["Y", "1b", 0, 0.5, 0.2755], ["Y", "1c", 0.5, 0, 0.4995], ["Y", "1d", 0.5, 0.5, 0.7751], ["Pd", "1a", 0, 0, 0.7238], ["Pd", "1b", 0, 0.5, 0.5518], ["Pd", "1c", 0.5, 0, 0.2139], ["Cu", "1d", 0.5, 0.5, 0.061]], "relaxed_in": "r²SCAN", "starting_structure": "a calculated one from the Alexandria database"}, "values": {"resistivity_300K_microohm_cm": 22, "resistivity_by_axis_300K_microohm_cm": {"a": 21, "b": 15, "c": 40}, "resistivity_rise_300K_percent_per_K": 0.35, "resistivity_77K_microohm_cm": 4.2, "resistivity_of_8nm_wire_along_best_of_three_axes_300K_microohm_cm": 25, "current_weighted_mean_free_path_300K_nm": 7.2, "drude_lifetime_300K_fs": 13, "electronic_thermal_conductivity_by_wiedemann_franz_300K_W_per_m_K": 34, "plasma_energy_eV": 4.1, "plasma_energy_by_axis_eV": {"a": 4.2, "b": 5.0, "c": 3.1}, "root_mean_square_fermi_speed_1e6_m_per_s": 0.47, "states_of_both_spins_at_fermi_level_per_eV_per_atom": 0.66, "electron_phonon_coupling_lambda": 0.31, "transport_electron_phonon_coupling": 0.32, "phonon_energy_below_which_half_of_the_transport_coupling_lies_meV": 13, "phonon_energy_below_which_half_of_the_resistivity_at_77K_lies_meV": 11}, "ground_state": {"method": "r²SCAN", "program": "dft", "energy_above_hull_meV_per_atom": 1, "magnetic_order": "none"}, "notes_on_the_results": {"notes": ["In μΩ cm, the resistivity is 1207 times the transport coupling, λ_tr, over the square of the plasma energy in eV, times 0.98 for how fully 300 K excites the phonons, and times 0.99 for the rest: the current favours the states that scatter least, and the bands change within kT of the Fermi level. The rise with temperature and the value at 77 K are by Ziman's formula, which at 77 K lay 10 to 80% above the full Boltzmann equation in our tests.", "The wire is a square one along b, the best of three directions at right angles, whose walls scatter every electron diffusely. Wires in other directions may differ: in our two tests on cubic metals, they gave up to 7% more in NiAl, and about twice as much in ReO₃."]}, "run_times": {"this_property": ["r²SCAN single point, 2 runs (8 atoms): 8 s (60 k-points) and 46 s (504 k-points) on 4 vCPUs (Intel Xeon).", "r²SCAN relaxation (8 atoms, 210 k-points, 4 steps): 14 s on 16 vCPUs (Intel Xeon).", "r²SCAN DFPT electron–phonon coupling with its ground state, Boltzmann resistivity and Eliashberg equations (8 atoms, 216 k-points, 8-point q-mesh, 4,096-point fine k- and q-mesh): 42 min on 60 vCPUs (Intel Xeon).", "Together these used 42 vCPU-hours."]}}